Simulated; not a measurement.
{"formula": "NiIr2", "space_group": "Cm", "property": "band gap", "method": {"name": "HSE06, without phonons or spin–orbit coupling", "program": "dft", "known_error": "In our tests HSE06 closed several narrow gaps, of up to 0.3 eV, and an optical one of 0.75 eV. A zero can also be false where the real crystal has a lower symmetry."}, "notes": ["The remaining notes are on the crystal's structure and ground state.", "r²SCAN can give a metal moments that are too large, or that the real one lacks, and can choose the wrong order."], "values": {"band_gap_eV": 0.0}, "structure": {"cell": {"a": 9.676, "b": 2.698, "c": 6.297, "beta": 103.99}, "sites": [["Ni", "2a", 0, 0, 0], ["Ni", "2a", 0.3361, 0, 0.6748], ["Ir", "2a", 0.058, 0, 0.6207], ["Ir", "2a", 0.3907, 0, 0.2799], ["Ir", "2a", 0.6679, 0, 0.3378], ["Ir", "2a", 0.7225, 0, 0.9465]], "relaxed_in": "r²SCAN", "starting_structure": "a calculated one from the Alexandria database"}, "ground_state": {"method": "r²SCAN", "program": "dft", "energy_above_hull_meV_per_atom": 71, "band_gap_eV": 0.0, "band_gap_with_spin_orbit_eV": 0.0, "magnetic_order": "ferromagnetic"}, "notes_on_the_results": {"notes": ["Neither spin has a gap at the Fermi level in HSE06.", "The remaining notes are on the crystal's structure and ground state.", "Another structure of this formula, one from Alexandria in space group Immm, lies 64 meV per atom below the crystal."]}, "run_times": {"this_property": ["HSE06 single point with band energies (6 atoms, 225 k-points, bands at 15 k-points, spin-polarised): 63 s on 16 vCPUs (AMD EPYC).", "HSE06 single point (6 atoms, 225 k-points, spin-polarised): 1.8 min on 16 vCPUs (Intel Xeon).", "Together these used 45 vCPU-minutes."]}}